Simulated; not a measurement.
{"formula": "Cs2Ni2PdS4", "space_group": "Fmmm", "property": "effective masses", "method": {"name": "r²SCAN+rVV10 without spin–orbit coupling or phonons, as the bare bands' conductivity masses, averaged over each edge's carriers at 300 K", "program": "The DFT code and BoltzTraP2 26.3.1"}, "notes": ["A carrier's mass is the harmonic mean over directions.", "The distance to the next band is the least at one k-point, among the states within 0.1 eV of the edge.", "Coordinates of k are in the reciprocal axes of the conventional cell.", "The remaining notes are on the crystal's structure and ground state.", "The gap in r²SCAN+rVV10 is typically 20 to 30% too narrow, by our tests."], "caution": "Some of these results are doubtful; see the notes after them.", "structure": {"cell": {"a": 5.914, "b": 10.462, "c": 14.082}, "sites": [["Cs", "8i", 0, 0, 0.3363], ["Ni", "8e", 0.25, 0.25, 0], ["Pd", "4a", 0, 0, 0], ["S", "16m", 0, 0.1768, 0.103]], "relaxed_in": "r²SCAN+rVV10", "starting_structure": "a calculated one from the Open Quantum Materials Database"}, "values": {"electron_mass_mₑ": 1.2, "electron_masses_by_direction_mₑ": {"along b": 0.59, "along a": 2.7, "along c": 2.7}, "electron_density_of_states_mass_mₑ": 4.5, "effective_density_of_conduction_states_at_300_K_per_cm3": 2.4e+20, "conduction_bottom_at": "near k = (0.17, 0.61, 1)", "distance_to_the_next_conduction_band_eV": 0.15, "hole_mass_mₑ": 4.7, "hole_masses_by_direction_mₑ": {"along a": 2.8, "along b": 4.0, "along c": 34}, "hole_density_of_states_mass_mₑ": 7.4, "effective_density_of_valence_states_at_300_K_per_cm3": 5e+20, "valence_top_at": "near k = (0.69, 0, 0)", "distance_to_the_next_valence_band_eV": 0.02}, "ground_state": {"method": "r²SCAN+rVV10", "program": "dft", "energy_above_hull_meV_per_atom": 4, "magnetic_order": "none"}, "notes_on_the_results": {"notes": ["The gap of these bands, 1.24 eV, is well under HSE06's with spin–orbit coupling, 2.28, but HSE06 can overstate the gaps of such compounds, so either may be the nearer."], "on_the_method": {"known_error": "We have no test on bands as narrow as its holes', whose masses depend strongly on the functional, and whose real carriers often hop as small polarons."}}, "run_times": {"this_property": ["r²SCAN+rVV10 single point with band energies, 2 runs (9 atoms, 48 k-points): 9 s (bands at 51 k-points) and 16 s (bands at 2 k-points) on 4 vCPUs (Intel Xeon).", "r²SCAN+rVV10 single point with band energies, 5 runs (9 atoms, 48 k-points): from 5 s (bands at 158 k-points) to 18 s (bands at 320 k-points) on 16 vCPUs (Intel Xeon), summing to 54 s.", "BoltzTraP2, band interpolation and Boltzmann transport (9 atoms, 7 bands, 695 irreducible k-points): 22 s on 4 vCPUs (AMD EPYC).", "Together these used 18 vCPU-minutes."]}}